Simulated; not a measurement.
{"formula": "MoSeS", "space_group": "P6_3mc", "property": "a calculation that gave no result", "of": {"calculation": "a switching path"}, "method": {"name": "a switching path, for the crystal as relaxed in r²SCAN+rVV10", "program": "The DFT code for the ground state"}, "caution": "The crystal's structure or ground state is in some doubt; see the notes after the results.", "structure": {"cell": {"a": 3.238, "c": 12.733}, "sites": [["Mo", "2b", "1/3", "2/3", 0], ["Se", "2b", "1/3", "2/3", 0.367], ["S", "2b", "1/3", "2/3", 0.6195]], "relaxed_in": "r²SCAN+rVV10", "starting_structure": "a calculated one from the Open Quantum Materials Database"}, "ground_state": {"method": "r²SCAN+rVV10", "program": "dft", "energy_above_hull_meV_per_atom": 6, "magnetic_order": "none"}, "notes_on_the_results": {"notes": ["The polarisation would be the change from a reference, a non-polar structure halfway to the reversed crystal, and each one that DFT was given couldn't be relaxed, or changed too far as it relaxed. The search found only far references, which take a large shear, or a shift of over 1.2 Å for some atom or 0.56 Å as a root mean square. A real crystal may well not switch by so long a route. Of two far references that were found, DFT was given only the one that a learned potential, PET-OMat, chose after relaxing each itself. No value here is the potential's.", "The remaining notes are on the crystal's structure and ground state.", "At its size, the gap in r²SCAN+rVV10 is typically 20 to 40% too narrow, by our tests, and can be under half the real one."]}, "run_times": {"this_calculation": ["The learned potential PET-OMat, screening of polarisation-switching paths (6 atoms, 2 paths): 10 s on 4 vCPUs (AMD EPYC).", "r²SCAN+rVV10 relaxation, 4 runs (6 atoms): from 12 s (168 k-points, 12 steps) to 23 s (288 k-points, 14 steps) on 16 vCPUs (AMD EPYC), summing to 63 s.", "r²SCAN+rVV10 single point (6 atoms, 672 k-points): 19 s on 4 vCPUs (AMD EPYC).", "Together these used 19 vCPU-minutes."]}}